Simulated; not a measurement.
{"formula": "Ba2LaRuO6", "space_group": "R-3", "property": "refractive index and optical absorption", "method": {"name": "r²SCAN by independent particles, moved to HSE06's gap, without excitons, local fields, phonons or spin–orbit coupling", "program": "dft", "known_error": "We have no test on magnets, and in our tests on 54 other crystals with direct gaps over 1.2 eV, it missed the refractive index measured below the gap by 3% on average."}, "notes": ["In a magnet one shift for all transitions is crude, and those within an ion's own shell, which colour many such crystals, are missing. r²SCAN misplaces the f levels of La, so the transitions from or to them are unreliable.", "The onsets share the error of HSE06's gap. In our one test on a magnet of a 4d or 5d metal HSE06's gap was about 2 eV wider than the measured one, and in 44 magnetic insulators of 3d metals it missed by 0.7 eV on average.", "The remaining notes are on the crystal's structure and ground state.", "A measured crystal that otherwise matches it is reported with a distortion to a lower symmetry, which the calculated one lacks.", "r²SCAN can choose the wrong magnetic order, or give one to a crystal that really has none."], "caution": "Some of these results are doubtful; see the notes after them.", "structure": {"cell": {"a": 6.085, "c": 14.678}, "sites": [["Ba", "6c", 0, 0, 0.2519], ["La", "3a", 0, 0, 0], ["Ru", "3b", 0, 0, 0.5], ["O", "18f", 0.0334, 0.4721, 0.2434]], "relaxed_in": "r²SCAN", "starting_structure": "a calculated one from the Materials Project"}, "values": {"refractive_index_at_long_wavelengths": 2.23, "electronic_permittivity": 4.99, "refractive_index_at_589_nm": 2.35, "refractive_index_at_589_nm_by_polarisation": {"across c": 2.36, "along c": 2.35}, "birefringence_at_long_wavelengths": 0.027, "birefringence_at_589_nm": 0.045, "abbe_number": null, "onset_of_direct_absorption_at_1_per_μm_eV": 3.0, "onset_above_band_gap_eV": 0.57, "onset_of_direct_absorption_at_10_per_μm_eV": 3.1, "direct_absorption_at_589_nm_per_μm": 0, "efficiency_of_an_ideal_solar_cell_0.5_μm_thick_by_direct_absorption_percent": 4.6}, "ground_state": {"method": "r²SCAN", "program": "dft", "energy_above_hull_meV_per_atom": 0, "magnetic_order": "antiferromagnetic"}, "notes_on_the_results": {"notes": ["Every transition is moved up by 1.25 eV, which makes the least direct gap 2.57 eV, as in HSE06. The band gap in HSE06 is 2.43 eV, and without phonons nothing is absorbed between the two.", "The transition across r²SCAN's least direct gap is weak: its Kane energy 2|p|²/m is 0.02 eV, as a mean over polarisations. That is summed over the 2 transitions within about 0.03 eV of the lowest. The first transition at that point whose mean Kane energy is 1 eV or more lies 1.75 eV higher.", "Direct absorption that is under 1 per μm, but can still matter in a thick piece, begins at the least direct gap of 2.57 eV.", "The polarisations' onsets lie close together: their spread, from where one reaches 1 per μm to where all do, is 0.05 eV.", "Up to 10 eV, the mean ε₂, smoothed, has peaks of 3.8 at 3.2 eV, 6.1 at 4.5 eV, 5.6 at 6.8 eV and 7.1 at 8.5 eV.", "The mean index rises by 0.1320 from 656 to 486 nm, for an Abbe number of 10.3, which doesn't count, since the crystal absorbs at or near those wavelengths.", "Sunlight (AM1.5G) offers 7.1 mA/cm² above the band gap of 2.43 eV, of which a film 500 nm thick on a mirror, with no reflection at its front, absorbs 2.4 by direct transitions. With only the radiative loss of a perfect absorber with that gap, a film's efficiency would be 4.6%.", "The order of its spins splits polarisations that the given structure makes alike, so the spread of the onsets is unsure, and the birefringence may owe something to that order.", "The remaining notes are on the crystal's structure and ground state.", "Without a U, the gap in r²SCAN of a compound with moments on an open d shell can be several times too narrow.", "The ground state leaves out spin–orbit coupling, which is strong on Ru, and can change or remove the moments, and with them the order and any gap."]}, "run_times": {"this_property": ["HSE06 single point with band energies (20 atoms, 24 k-points, bands at 4 k-points, spin-polarised): 50 s on 16 vCPUs (AMD EPYC).", "r²SCAN single point with independent-particle optics, 2 runs (20 atoms, 108 k-points, spin-polarised): 57 s (1 k-point for the optics, 81 empty bands) and 62 min (119 empty bands) on 16 vCPUs (AMD EPYC).", "Together these used 17 vCPU-hours."]}}